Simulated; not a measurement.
{"fragment": "PF", "formula": "PF", "face": "Rh(100)", "about": "Part of a network of reactions for the thermal atomic layer deposition of Rh on itself. The slab was cut from the crystal at rev-vdW-DF2's lattice (a = 3.811 Å), and is 7.6 Å thick, with its lowest 60% of atoms held. In rev-vdW-DF2 its surface energy is 14% above that of the lowest face that was tried, (111). In rev-vdW-DF2's tests of this slab with Cl, CO and an adatom, a finer k-mesh than the energies' moved an energy of adsorption by up to 0.01 eV (0.6%), a wider cell (where the site was the same) by 0.007 eV (0.4%), and more held layers by 0.02 eV (1.1%), where the percentages are of those energies' mean size.", "method": "Plane-wave PAW DFT. rev-vdW-DF2 made the structures and vibrations, from starts that learned potentials proposed, and r²SCAN+rVV10, optB88-vdW and RPBE are single points on those structures. optB88-vdW is close kin to rev-vdW-DF2, so their agreement shows little, and RPBE has no dispersion, so it binds large fragments too weakly. A star marks what is adsorbed. Each fragment is alone in its cell on a clean face, where a film that grows is crowded and rough. Energies are electronic, with no zero-point energy unless they say so. The slab is Rh80, with its lowest 48 atoms held, in a cell of 1.16 nm² by 25 Å, with a dipole correction. Its k-mesh is 2×2 shifted for structures and 3×3 for energies, which are extrapolated from a Gaussian smearing of 0.2 eV. Each energy had a search for lower electronic states. rev-vdW-DF2's also tested for a magnet, and the other methods have spin only where it found one. Free molecules and solids were relaxed in rev-vdW-DF2 too, in cells and meshes of their own, and each method has one cutoff for them and the slab. Atoms count as bonded within 1.22 times the sum of their covalent radii plus 0.1 Å, and hollows of different stacking aren't told apart. Wavenumbers are with the slab held still, so by the reduced mass the stretch of a bond to one of its atoms is too low, by up to about half where that atom is much the lighter.", "search": "The learned potential PET-MAD relaxed 40 starts, which were made by docking it at random sites. It then tried 16 changes to the lowest. Another learned potential relaxed 48 more starts. DFT relaxed 2 of the proposed structures.", "known_errors": ["Against 9 binding energies of H, O and small molecules on Ru, Rh and Ir, derived from measurements, the mean absolute error was 0.33 eV (29% of the mean size) in rev-vdW-DF2, 0.49 (43%) in r²SCAN+rVV10, 0.33 (29%) in optB88-vdW and 0.29 (25%) in RPBE. In rev-vdW-DF2, all of them were too strong. RPBE's error is mostly that of NH₃ and two alkanes, which it binds too weakly or not at all. In rev-vdW-DF2, 7 differences between them of over 0.2 eV (0.61 on average) were 25% off, and 100% had the right sign. So rev-vdW-DF2 missed our pass mark (0.2 eV and 25%, with differences under 50% off and 85% right in sign). Trends between faces are barely tested. No measured case had a halogen, a precursor or a large ligand, or was on Mo or a compound.", "A random 75 early fragments were searched again, about three times as hard and from another seed. In rev-vdW-DF2 that found a state over 0.1 eV lower (3% of a mean formation energy) in 6 of them, by at most 0.8 eV. The larger ones among them had had about 50 to 65 starts on PET-MAD, where later ones have 112."], "formation_energy_eV": {"reaction": "HF(g) + PH3(g) → PF* + 2 H2(g)", "rev-vdW-DF2": -3.54, "r²SCAN+rVV10": -3.89, "optB88-vdW": -3.45, "RPBE": -2.88, "range": "1.01 eV, 29% of their mean size (0.44 eV without RPBE)", "signs": "agree"}, "in_rev-vdW-DF2": {"bonded": "P to 4 Rh", "bonds_to_the_slab_Å": {"P2–Rh(s)": [2.29, 2.29, 2.29, 2.29]}, "own_bonds_Å": {"F1–P2": 1.6}, "bader_charge_e": 0.06, "bader_charges_e": {"F1": -0.79, "P2": 0.84}, "work_function_eV": {"clean": 5.37, "with_it": 5.57}, "d_band_centre_of_the_bonded_atoms_when_clean_eV": -1.69, "largest_move_of_a_slab_atom_Å": 0.09, "wavenumbers_cm-1": "124 124 242 294 294 779", "structure_Å": "F1 0.00 0.00 2.88; P2 0.00 0.00 1.27; Rh(s) -1.38 1.38 0.07; Rh(s) -1.38 -1.38 0.07; Rh(s) 1.38 1.38 0.07; Rh(s) 1.38 -1.38 0.07"}, "run_times": ["a search for a fragment's poses with the learned potential PET-MAD (82 atoms): 150 s on 16 vCPUs (AMD EPYC).", "relaxations with a learned potential, and not DFT (82 atoms): 11 s on one shared H100.", "rev-vdW-DF2 relaxation of a slab, 3 runs (80 to 82 atoms): 67 to 1,806 s each on 16 vCPUs (Intel Xeon).", "rev-vdW-DF2 single point on a slab, with a search for lower electronic states, 3 runs (80 to 82 atoms): 36 to 509 s each on 16 vCPUs (AMD EPYC).", "r²SCAN+rVV10 single point on a slab, with a search for lower electronic states, 2 runs (80 to 82 atoms): 155 to 157 s each on 16 vCPUs (AMD EPYC).", "optB88-vdW single point on a slab, with a search for lower electronic states, 2 runs (80 to 82 atoms): 120 to 129 s each on 16 vCPUs (Intel Xeon).", "RPBE single point on a slab, with a search for lower electronic states, 2 runs (80 to 82 atoms): 96 to 153 s each on 16 vCPUs (Intel Xeon).", "rev-vdW-DF2 force constants of an adsorbate by finite differences in the DFT code (82 atoms): 292 s on 16 vCPUs (AMD EPYC)."]}